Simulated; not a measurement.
{"formula": "ZrIrPtZn", "space_group": "I-4m2", "property": "plasma frequency and Fermi velocity", "method": {"name": "r²SCAN", "program": "The DFT code and BoltzTraP2 26.3.1", "known_error": "In our tests on 28 metals, its plasma frequencies missed the measured ones by 13% in the median and were mostly too high, most of all in the magnets Fe and FeSn, at 1.7 and 2.6 times the measured."}, "notes": ["BoltzTraP2 interpolated the bands from 301 irreducible k-points. The sums over the Fermi surface are at 300 K, without spin–orbit coupling. The plasma frequency is Drude's, unscreened. All electrons are taken to have one mean free path λ, which isn't calculated. Correlations that make electrons heavier are left out."], "values": {"plasma_frequency_eV": 5.51, "rms_fermi_velocity_1e5_m_per_s": 7.98, "resistivity_times_mean_free_path_1e-16_ohm_m2": 13.1, "lowest_plasma_frequency_eV": 3.47, "highest_plasma_frequency_eV": 8.19, "resistivity_times_mean_free_path_along_best_axis_1e-16_ohm_m2": 6.01, "resistivity_times_mean_free_path_along_worst_axis_1e-16_ohm_m2": 32.3}, "structure": {"cell": {"a": 4.143, "c": 7.408}, "sites": [["Zr", "2a", 0, 0, 0], ["Ir", "2c", 0, 0.5, 0.25], ["Pt", "2d", 0, 0.5, 0.75], ["Zn", "2b", 0, 0, 0.5]], "relaxed_in": "r²SCAN", "starting_structure": "a calculated one from the Alexandria database"}, "ground_state": {"method": "r²SCAN", "program": "dft", "energy_above_hull_meV_per_atom": 0, "magnetic_order": "none"}, "notes_on_the_results": {"notes": ["The plasma frequency is 3.47 eV in the ab plane and 8.19 along c, with a root mean square of 5.51. On their own k-mesh, these sums have 0.29 states per eV and atom at the Fermi level.", "The resistivity times λ is 32.3 × 10⁻¹⁶ Ω m² in the ab plane and 6.01 along c, with a harmonic mean of 13.1."]}, "run_times": {"this_property": ["r²SCAN single point with band energies, 3 runs (4 atoms, 800 k-points): from 9 s (bands at 114 k-points) to 16 s (bands at 320 k-points) on 4 vCPUs (AMD EPYC), summing to 37 s.", "BoltzTraP2, band interpolation and Boltzmann transport, 2 runs (4 atoms, 4 bands): 7 s (114 irreducible k-points) and 8 s (301 irreducible k-points) on 4 vCPUs (AMD EPYC).", "Together these used 3.5 vCPU-minutes."]}}